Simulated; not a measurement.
{"material": "amorphous Zr₅₄Ni₄₆", "nominal_atomic_percent": {"Ni": 46.0, "Zr": 54.0}, "how_its_cells_were_made": "The learned potential PET-MAD-S 1.6 cooled 6 melts of about 100 atoms (starting temperature 1700 to 2100 K) at 14 to 16 K/ps, with its pressure corrected to DFT's, to 45% of their starting temperature, and then to 300 K in a few ps. VASP, in r²SCAN at one k-point, without spin, then relaxed each glass's atoms and volume at 0 K. So fast a quench leaves more disorder than a real glass has, and the composition may really crystallise or unmix.", "cells": 6, "density": {"method": "The volume that VASP's r²SCAN gave after the learned potential's quench.", "known_error": "Against 31 measured amorphous metals it was 3% high on average, and its root-mean-square error in a change was 9%.", "g_per_cm3": 7.42}, "resistivity": {"method": "Calculated by the Kubo–Greenwood formula, in r²SCAN without spin, by our plane-wave PAW DFT code, at 500 eV on a shifted 3×3×3 mesh. The formula's delta function is broadened to a half-width of 0.1 eV at 1/e of its height. The cells' conductivities are averaged over the axes and then over the cells. The structure is VASP's relaxed one, with no thermal motion, so the temperature enters only by the Fermi function. Spin–orbit coupling, localisation beyond the cell, and a real sample's impurities, voids and surfaces are left out.", "known_error": "It narrowly missed our bar on 93 measured amorphous metals with under 40% of Mn, Fe and Co. It was about 10% low on average, and the root-mean-square error of the logarithm was 26% (32% among films), against 53% for one constant. By a split made afterwards, the 71 that are based on transition metals give 21% against 28%, with 83% of clearly different pairs in the right order, where our bar is 85%. All ten that measure over 300 µΩ cm came out at 0.4 to 0.7 of that. Only one of the 93 held nitrogen, and none was a boride or phosphide of an early transition metal.", "numerical_tests": "In tests on other cells, a 4×4×4 mesh moved seven resistivities by −2 to +7%. In PBEsol, 200 atoms moved three glasses' by about 1%, and raised a better conductor's by 19%. Our own sum on VASP's matrix elements agreed within 3% in three cells, in r²SCAN and PBEsol.", "cautions": ["Some of these results are doubtful; see the notes after them."], "at_300_k_microohm_cm": 173.0, "its_standard_error_over_the_cells": 4.0, "by_cell_microohm_cm": {"1": 161.0, "2": 170.0, "3": 188.0, "4": 182.0, "5": 161.0, "6": 176.0}, "at_other_broadenings_microohm_cm": {"0.05 eV": 178.0, "0.2 eV": 164.0, "0.4 eV": 159.0}, "notes_on_the_results": {"cautions": ["In cell 4, the program found no broadening at which the conductivity is level at 300 K.", "Among the checked alloys that were calculated at 100 to 200 µΩ cm, one constant did as well as this method (22%), so a small difference from another such alloy may not be real."]}}, "thermal_conductivity": {"method": "The electrons' part is from the same Kubo–Greenwood sums, in r²SCAN without spin, by our plane-wave PAW DFT code. The vibrations' part is by the harmonic theory of Allen and Feldman, in r²SCAN without spin, by our plane-wave PAW DFT code. That relaxed the atoms of cells 1 and 2 again, and found the force constants by perturbation theory, at 500 eV and Γ with the levels smeared by 0.2 eV. They were interpolated to 4×4×4 wavevectors, and the theory's delta function was given a standard deviation of 0.49 to 0.5 meV. The structure is frozen at every temperature. Anharmonicity and the long free paths of sound waves are left out.", "known_error": "It failed our check on 17 totals from laboratories, with a root-mean-square error of the logarithm of 44%, against 42% for a guess from one resistivity for all. Without one paper's three Fe–Sn films, whose values are indirect, those are 27 and 39%. By a split made afterwards, the seven non-magnetic ones, all bulk glasses of Zr or Pd, give 9 and 15%, but are too few to judge by. The electrons' part has the resistivity's error. In five non-magnetic glasses the vibrations' part was 0.4 to 0.8 of what the measured total leaves after the Wiedemann–Franz law. Only room temperature was compared.", "cautions": ["Some of these results are doubtful; see the notes after them."], "total_at_300_k_w_per_m_k": 4.96, "electrons_part_at_300_k_w_per_m_k": 4.32, "their_lorenz_number_v2_per_k2": 2.49e-08, "vibrations_part_at_300_k_w_per_m_k": 0.64, "total_by_temperature_w_per_m_k": {"100 K": 1.93, "150 K": 2.71, "200 K": 3.46, "250 K": 4.21, "300 K": 4.96, "400 K": 6.5, "500 K": 8.06, "600 K": 9.61}, "notes_on_the_results": {"cautions": ["In cell 1, some interpolated modes away from Γ are imaginary, and are left out."]}}, "thermopower": {"method": "The same Kubo–Greenwood sums, in r²SCAN without spin, by our plane-wave PAW DFT code.", "known_error": "It isn't converged in the mesh or the broadening, and halving or doubling that flipped its sign in about a third of 270 alloys. In three papers' nine glasses, eight of them based on Ca or Ga, its sign was right, and its root-mean-square error was 4 µV/K, against 6 for guessing zero. It didn't follow their changes with composition.", "at_300_k_microvolt_per_k": 0.6, "its_standard_error_over_the_cells": 0.9, "at_other_broadenings_microvolt_per_k": {"0.05 eV": -1.1, "0.2 eV": 1.7}}, "density_of_states": {"method": "Our sums over the same levels, in r²SCAN without spin, by our plane-wave PAW DFT code, each broadened by exp(−x²/s²) with s = 0.15 eV, and counting both spins.", "known_error": "It wasn't checked against measurements. A measured Sommerfeld coefficient is larger than the bare one, by the electrons' coupling to vibrations and spins.", "at_the_fermi_level_per_ev_and_atom": 0.88, "bare_sommerfeld_coefficient_mj_per_k2_and_mole_of_atoms": 2.1, "by_depth_below_the_fermi_level_per_ev_and_atom": {"0.5 eV": 0.94, "1 eV": 0.94, "1.5 eV": 1.55, "2 eV": 2.17, "2.5 eV": 2.36, "3 eV": 2.01, "3.5 eV": 1.48, "4 eV": 0.64, "4.5 eV": 0.37, "5 eV": 0.22, "5.5 eV": 0.16, "6 eV": 0.11, "6.5 eV": 0.07, "7 eV": 0.05, "7.5 eV": 0.0, "8 eV": 0.0}}, "thermodynamics": {"method": "Our harmonic sums over the modes of cells 1 and 2, in r²SCAN without spin, by our plane-wave PAW DFT code, at constant volume and with no part for electrons or spins.", "known_error": "They weren't checked against measurements. They leave out anharmonicity, expansion, the glass transition and the configurational entropy.", "heat_capacity_j_per_g_k": {"100 K": 0.224, "150 K": 0.273, "200 K": 0.294, "250 K": 0.305, "300 K": 0.312, "400 K": 0.318, "500 K": 0.321, "600 K": 0.323}, "vibrational_entropy_at_300_k_j_per_k_and_mole_of_atoms": 36.3, "zero_point_energy_mev_per_atom": 27.7}, "run_times": ["r²SCAN ground state and Kubo–Greenwood sums in our DFT code, 6 runs (100 atoms): 297 to 416 s each on 16 vCPUs (AMD EPYC).", "r²SCAN relaxation, perturbation theory and Allen–Feldman sums in our DFT code, 2 runs (100 atoms): 970 to 1,243 s each on 16 vCPUs (AMD EPYC)."]}